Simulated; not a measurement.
{"formula": "LiLuOSe", "space_group": "P4/nmm", "property": "Bader charges", "method": {"name": "r²SCAN, with Bader's analysis of the density", "program": "our DFT code", "known_error": "In our tests on over 100 crystals, our DFT code's and VASP's mean charges of an element differed by 0.01 e in the median, and by about 0.3 e at most, in perchlorates, where our DFT code's match a calculation with all the electrons."}, "notes": ["A Bader charge is not an oxidation state: in a salt it's usually smaller, and in an alloy it also counts how the atoms share the space.", "Our own script averages the atoms' charges, and gives any maximum of the density on a bond between two like atoms of a non-metal or metalloid to those atoms.", "The remaining notes are on the crystal's structure and ground state.", "The gap in r²SCAN is typically 20 to 30% too narrow, by our tests."], "values": {"mean_charges_e": {"Li": 0.86, "Lu": 2.14, "O": -1.41, "Se": -1.59}, "mean_basin_volumes_Å3": {"Li": 3.4, "Lu": 13.2, "O": 12.2, "Se": 36.0}}, "structure": {"origin_choice": 2, "cell": {"a": 3.833, "c": 8.824}, "sites": [["Li", "2a", 0.75, 0.25, 0], ["Lu", "2c", 0.25, 0.25, 0.3788], ["O", "2b", 0.75, 0.25, 0.5], ["Se", "2c", 0.25, 0.25, 0.8164]], "relaxed_in": "r²SCAN", "starting_structure": "a calculated one from the Open Quantum Materials Database"}, "ground_state": {"method": "r²SCAN", "program": "our DFT code", "energy_above_hull_meV_per_atom": 53, "magnetic_order": "none"}, "run_times": {"this_property": ["Our DFT code, r²SCAN single point with Bader charges (8 atoms, 294 k-points): 6 s on 4 vCPUs (AMD EPYC)."]}}